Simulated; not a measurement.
{"formula": "FeRh2Pt", "space_group": "P4/mmm", "property": "magnetic moments under pressure", "method": {"name": "r²SCAN, from cells of slightly less and more volume with the shape and atoms relaxed, at 0 K", "program": "dft", "known_error": "In our tests of r²SCAN on three strongly magnetic metals, the net moment's fall with pressure was within 12% of the measured one in two of them, but three times too small in YFe₂, and in 29 crystals whose d ln m/d ln V was 1 or more, another meta-GGA found no magnetic order in half, and typically differed by a factor of two in the rest."}, "notes": ["The values leave out spin–orbit coupling.", "The remaining notes are on the crystal's structure and ground state.", "r²SCAN can give a metal moments that are too large, or that the real one lacks, and can choose the wrong order."], "structure": {"cell": {"a": 3.827, "c": 3.786}, "sites": [["Fe", "1a", 0, 0, 0], ["Rh", "2e", 0, 0.5, 0.5], ["Pt", "1c", 0.5, 0.5, 0]], "relaxed_in": "r²SCAN", "starting_structure": "a calculated one from the Alexandria database"}, "values": {"log_moment_slope_with_log_volume": 0.47, "hydrostatic_bulk_modulus_GPa": 248}, "ground_state": {"method": "r²SCAN", "program": "dft", "energy_above_hull_meV_per_atom": 0, "magnetic_order": "ferromagnetic"}, "notes_on_the_results": {"notes": ["With 2% less and more volume (steps of 0.02 in ln V), and the shape and atoms relaxed, in the same magnetic order, the pressure changes by +5.20 and −4.72 GPa, which is a bulk modulus of 248 GPa. Each 1% of volume changes a by 0.35% and c by 0.30%.", "The integral of the spin density's size, which is 1.18 μB per atom, changes by −0.95% when squeezed and by +0.94% when stretched, so d ln m/d ln V is 0.47. The net moment changes by −0.036 and +0.035 μB per formula unit."]}, "run_times": {"this_property": ["r²SCAN relaxation in a fixed cell, 5 runs (4 atoms, 3,718 k-points, spin-polarised, 1 step): 12 to 14 s each on 16 vCPUs (AMD EPYC), summing to 67 s."]}}